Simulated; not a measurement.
{"formula": "Ca2BiSb2", "space_group": "P4/mbm", "property": "orbital make-up of the electronic states", "method": {"name": "r²SCAN+rVV10, with Löwdin's projections of the states", "program": "our DFT code", "known_error": "In our tests on 61 crystals, our DFT code and VASP agreed within 0.05 eV on a centre and 1 point on a share nine times in ten, but another choice of orbitals often changes a share by 10 to 60% of itself, and typically moves a centre by 0.1 eV, or by 0.3 for an early metal's d and 0.7 for a metal's p."}, "notes": ["Our DFT code projects the states on free atoms' orbitals, made orthogonal by Löwdin's method, and our own script averages over energy, so counts and shares are approximate.", "A shell's centre is the mean energy of the middle 80% of its filled states, over all its element's atoms, and its marks are the means around their 10% and 90% points. Its count includes its share of the bonds, so a formally empty shell has one too.", "Energies are from the Fermi level, and states are counted down to −17 eV. A shell may have gaps between its marks, so its centre is a mean and needn't be a level. Weight in a distant band can pull a mark far out, and the centre too.", "Densities of states are of both spins, and are converged to about 5%, except beside narrow peaks and in dips. Those at the Fermi level are averaged over about 0.1 eV, so beside a steep edge they take in its tail.", "The rest of the states lies in shells that aren't named, such as most elements' outer s, or in no orbital, as between the atoms. Most metals' empty p shells aren't projected on, so their neighbours' counts and shares take in part of that weight.", "The empty d shell of Ca is projected on for the shares, and not for the counts.", "The d shell of Ca is wide enough to take in part of the neighbours' states, so its weight at the Fermi level can be too high.", "These states are calculated without spin–orbit coupling, which would split Bi 6p and Sb 5p."], "caution": "The crystal's structure or ground state is in some doubt; see the notes after the results.", "structure": {"cell": {"a": 8.425, "c": 4.245}, "sites": [["Ca", "4g", 0.1486, 0.6486, 0], ["Bi", "2b", 0, 0, 0.5], ["Sb", "4h", 0.3448, 0.8448, 0.5]], "relaxed_in": "r²SCAN+rVV10", "starting_structure": "a calculated one from the Alexandria database"}, "values": {"filled_shells": {"Bi 6s": {"electrons_per_atom": 1.9, "centre_eV": -10.7, "lower_mark_eV": -11.6, "upper_mark_eV": -4.9}, "Bi 6p": {"electrons_per_atom": 3.3, "centre_eV": -2.52, "lower_mark_eV": null, "upper_mark_eV": -0.7}, "Sb 5s": {"electrons_per_atom": 1.8, "centre_eV": -8.65, "lower_mark_eV": -10.0, "upper_mark_eV": -5.8}, "Sb 5p": {"electrons_per_atom": 4.3, "centre_eV": -1.86, "lower_mark_eV": -3.9, "upper_mark_eV": -0.3}}, "states_at_the_fermi_level_per_eV_per_atom": 0.53, "mean_states_per_eV_per_atom_in_ranges_from_the_fermi_level": {"−1.5 to 0 eV": 0.72, "−0.3 to 0 eV": 0.84, "0 to 0.3 eV": 0.22, "0 to 1.5 eV": 0.25}, "shares_at_the_fermi_level_percent": {"Sb 5p": 65, "Ca 3d": 19, "Bi 6p": 9, "Bi 6s": 3, "Sb 5s": 1, "the rest": 3}, "states_at_the_fermi_level_per_eV_per_atom_of_its_element": {"Ca 3d": 0.25, "Bi 6s": 0.076, "Bi 6p": 0.23, "Sb 5s": 0.015, "Sb 5p": 0.86}}, "ground_state": {"method": "r²SCAN+rVV10", "program": "our DFT code", "energy_above_hull_meV_per_atom": 82, "magnetic_order": "none"}, "notes_on_the_results": {"notes": ["Part of Bi 6p lies far down, among the s bands, which pull its lower mark down to −6.2 eV, so that isn't given as a value.", "Within 1.5 eV of the Fermi level the density of states, per eV and atom and averaged over about 0.1 eV, is highest (0.91) at −0.20 eV. Within 1.5 eV of the Fermi level it is lowest (0.11) at +0.30 eV.", "The remaining notes are on the crystal's structure and ground state.", "Another structure of this formula, one built by analogy with a form of Ba₂BiSb₂, in space group Immm, lies 39 meV per atom below the crystal."]}, "run_times": {"this_property": ["Our DFT code, r²SCAN+rVV10 single point with density of states, 2 runs (10 atoms, 225 k-points, 1,024-point k-mesh for the density of states): 33 to 37 s each on 16 vCPUs (Intel Xeon).", "Of these, the runs added for the analysis of the shells (methods run: r²SCAN+rVV10) used 9.9 vCPU-minutes.", "Of these, the runs added for the analysis of the Fermi level (methods run: r²SCAN+rVV10) used 8.8 vCPU-minutes.", "A calculation may also rest on runs that weren't added for it."]}}